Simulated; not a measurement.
{"formula": "Ag2SnSe3", "space_group": "Imm2", "property": "phonon spectrum", "method": {"name": "harmonic phonons by finite displacements in r²SCAN+rVV10", "program": "Our DFT code for the forces and phonopy 4.13 for the dynamical matrices, with our own scripts for the force constants, their interpolation and the sums", "known_error": "In our tests of r²SCAN, 11 of 136 crystals with a measured structure had an imaginary mode, and in 7 crystals whose lowest mode was at 20i to 73i cm⁻¹, VASP's lay within 9 cm⁻¹ of it. Those tests had phonopy's usual interpolation, and not this one, which hasn't been tested against measurement. It's least sure for the softest sound waves, which it can make too stiff or too soft, above all in layers, chains or molecules."}, "notes": ["The force constants are from frozen waves at 5 distinct wavevectors, on a superlattice that is at least 8 Å across. The softest waves were calculated again with more k-points.", "The electrons are smeared by 0.15 eV, which weakens any anomaly that comes from the Fermi surface.", "The zone's boundary is listed only where a wave doubles the cell.", "In a metal an imaginary mode can depend on the functional: in our test on a compound without moments, one of about 70i cm⁻¹ in r²SCAN was a real 75 in PBEsol.", "The k-points can move a metal's low modes far: in our tests a denser mesh raised one by half in one metal, and made a large imaginary one real in another.", "A negative frequency is an imaginary one.", "Wavevectors q are in the reciprocal axes of the conventional cell. After ≡ comes the shortest equivalent one.", "The values leave out spin–orbit coupling.", "The remaining notes are on the crystal's structure and ground state.", "r²SCAN+rVV10 puts Cu's and Ag's filled d levels too high, so such a compound's gap is typically 0.6 to 1.1 eV too narrow, and can close."], "caution": "Some of these results are doubtful; see the notes after them.", "values": {"has_imaginary_modes": true, "most_imaginary_frequency_cm-1": -11, "most_imaginary_at": "q = (1/2, 1/2, 0)", "highest_frequency_cm-1": 253, "optical_frequencies_at_gamma_cm-1": [6, 43, 45, 46, 99, 103, 142, 149, 149, 160, 162, 168, 180, 228, 247], "frequencies_at_zone_boundary_cm-1": {"q = (1/2, 1/2, 0)": [-11, 15, 30, 46, 48, 57, 102, 104, 115, 140, 157, 160, 169, 175, 176, 186, 219, 250], "q = (0, 0, 1) ≡ (0, 1, 0)": [-8, 25, 25, 36, 38, 42, 75, 78, 111, 138, 152, 156, 156, 161, 169, 177, 231, 253], "q = (1/2, 0, 1/2)": [16, 21, 27, 43, 50, 54, 102, 103, 119, 133, 160, 160, 170, 172, 175, 185, 217, 249], "q = (0, 1/2, 1/2)": [17, 20, 21, 33, 42, 43, 83, 84, 100, 141, 154, 154, 156, 160, 169, 182, 232, 252]}, "dispersion_cm-1": {"(ζ, 0, 0)": {"ζ = 0": [0, 0, 0, 6, 43, 45, 46, 99, 103, 142, 149, 149, 160, 162, 168, 180, 228, 247], "ζ = 1/4*": [-7, 23, 23, 40, 47, 51, 79, 106, 106, 140, 150, 159, 164, 169, 170, 183, 223, 248], "ζ = 1/2*": [-13, 21, 26, 47, 47, 57, 100, 107, 114, 141, 157, 160, 169, 173, 176, 186, 219, 250], "ζ = 3/4*": [13, 23, 26, 32, 47, 68, 91, 92, 109, 140, 154, 159, 163, 166, 171, 181, 224, 252], "ζ = 1": [-8, 25, 25, 36, 38, 42, 75, 78, 111, 138, 152, 156, 156, 161, 169, 177, 231, 253]}, "(0, ζ, 0)": {"ζ = 0": [0, 0, 0, 6, 43, 45, 46, 99, 103, 142, 149, 149, 160, 162, 168, 180, 228, 247], "ζ = 1/4*": [-6, 11, 12, 21, 42, 43, 49, 97, 106, 141, 149, 149, 159, 162, 169, 179, 229, 248], "ζ = 1/2*": [-8, 18, 20, 35, 40, 41, 52, 93, 109, 140, 150, 151, 158, 162, 169, 179, 230, 250], "ζ = 3/4*": [-8, 23, 25, 35, 39, 42, 64, 87, 111, 139, 152, 154, 157, 162, 169, 178, 231, 252], "ζ = 5/6*": [-8, 24, 25, 35, 38, 42, 68, 84, 111, 138, 152, 155, 156, 161, 169, 178, 231, 252], "ζ = 1": [-8, 25, 25, 36, 38, 42, 75, 78, 111, 138, 152, 156, 156, 161, 169, 177, 231, 253]}, "(0, 0, ζ)": {"ζ = 0": [0, 0, 0, 6, 43, 45, 46, 99, 103, 142, 149, 149, 160, 162, 168, 180, 228, 247], "ζ = 1/4*": [11, 15, 20, 41, 43, 43, 46, 99, 100, 142, 150, 152, 158, 160, 168, 183, 230, 249], "ζ = 1/2*": [18, 20, 23, 36, 38, 42, 79, 90, 99, 141, 155, 155, 155, 160, 169, 182, 232, 252], "ζ = 3/4*": [9, 23, 26, 33, 36, 40, 81, 88, 103, 140, 153, 157, 157, 159, 169, 179, 232, 253], "ζ = 1": [-8, 25, 25, 36, 38, 42, 75, 78, 111, 138, 152, 156, 156, 161, 169, 177, 231, 253]}}, "density_of_states": {"bin_width_cm-1": 20, "percent_of_modes": [6, 14, 10, 4, 6, 9, 4, 12, 18, 5, 2, 4, 6], "percent_imaginary": 0.7}, "mean_frequency_cm-1": null, "zero_point_energy_meV_per_atom": null, "vibrational_entropy_J_per_K_mol_atoms": null, "isochoric_heat_capacity_J_per_K_mol_atoms": null}, "structure": {"cell": {"a": 4.216, "b": 12.638, "c": 6.156}, "sites": [["Ag", "4d", 0, 0.3357, 0], ["Sn", "2a", 0, 0, 0.0338], ["Se", "2b", 0, 0.5, 0.2707], ["Se", "4d", 0, 0.1679, 0.2512]], "relaxed_in": "r²SCAN+rVV10", "starting_structure": "a calculated one from the Open Quantum Materials Database"}, "ground_state": {"method": "r²SCAN+rVV10", "program": "our DFT code", "energy_above_hull_meV_per_atom": 34, "magnetic_order": "none"}, "notes_on_the_results": {"notes": ["For the interpolation, each force constant is shared among its pair's periodic images, with weights that fall as the seventh power of their distance, and the shares are then adjusted to meet Born and Huang's conditions of rotational invariance and zero stress. That leaves the modes at the superlattice's own wavevectors as they were calculated.", "There are imaginary modes at 2 of the 5 wavevectors that were calculated. The lowest calculated mode is 11i cm⁻¹ at q = (1/2, 1/2, 0). It has 70% of its kinetic energy on Ag and 30% on Se. Ag moves furthest. So the crystal, as calculated, would probably distort at 0 K, unless zero-point motion prevents it. Heat can make such a structure stable, which harmonic phonons can't show.", "The sums over the modes don't count as values, since they need every mode to be real. With every imaginary mode, which is 0.7% of all, taken as a real one of the same size, the sums over the zone give a mean frequency of 117 cm⁻¹, a zero-point energy of 21.7 meV per atom, and at 298 K an entropy of 47.0 and a heat capacity of 24.1 J/(K·mol of atoms). The lowest gap in the spectrum runs from 119 to 133 cm⁻¹.", "It's calculated as a metal, without LO–TO splitting, so if the real crystal has a gap, the top of each band of modes may be too low.", "The dispersion's lines are in the reciprocal axes of the conventional cell, and run from Γ up to the wave that doubles the primitive cell. A point with * is interpolated, which is least sure for the lowest branches, and can make a real mode imaginary, or an imaginary one real. On a superlattice under 10 Å across, a low mode with * can be off by half or more, as one was in our test of HfVGe. A mode with * that lies below the lowest calculated one may be the interpolation's own error.", "The remaining notes are on the crystal's structure and ground state.", "Another structure of this formula, one built by analogy in space group Cc, lies 16 meV per atom below the crystal."]}, "run_times": {"this_property": ["Our DFT code, r²SCAN+rVV10 single point (6 atoms, 512 k-points): 41 s on 4 vCPUs (AMD EPYC).", "Our DFT code, r²SCAN+rVV10 single point, 87 runs: from 17 s (6 atoms, 512 k-points) to 3.2 min (12 atoms, 640 k-points) on 16 vCPUs, summing to 94 min.", "phonopy, phonon spectrum and thermal properties from given force constants (6 atoms): 2 s on 4 vCPUs (Intel Xeon).", "phonopy, phonon spectrum and thermal properties from given force constants (6 atoms): 2 s on 1 vCPU (Intel Xeon).", "phonopy, phonon density of states from given force constants (6 atoms): 1 s on 1 vCPU (Intel Xeon).", "phonopy, phonon dispersion from given force constants (6 atoms): 1 s on 1 vCPU (Intel Xeon).", "Together these used 25 vCPU-hours."]}}